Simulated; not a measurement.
{"formula": "CsNa2NpO5", "space_group": "Immm", "property": "elastic stiffness", "method": {"name": "r²SCAN, from the stresses under strains of about 1% with the atoms relaxed, at 0 K", "program": "dft", "known_error": "In our tests of r²SCAN on semiconductors and insulators without moments, the bulk modulus was typically 6% from the measured one (167 crystals), and the shear modulus 4%, mostly too high (57)."}, "notes": ["The constants are the independent ones, in Voigt's notation, with x along a and y in the plane of a and b.", "The values leave out spin–orbit coupling.", "The remaining notes are on the crystal's structure and ground state.", "Where empty 5f levels set the gap, that in r²SCAN can be far narrower than a hybrid functional's, and we haven't tested it against measurement.", "With spin–orbit coupling a gap in r²SCAN is usually too narrow, so it needn't be nearer the real one than the gap without."], "structure": {"cell": {"a": 4.429, "b": 6.319, "c": 10.522}, "sites": [["Cs", "2a", 0, 0, 0], ["Na", "4j", 0.5, 0, 0.2731], ["Np", "2c", 0.5, 0.5, 0], ["O", "2d", 0.5, 0, 0.5], ["O", "8l", 0, 0.2118, 0.3676]], "relaxed_in": "r²SCAN", "starting_structure": "a calculated one from the Alexandria database"}, "values": {"bulk_modulus_GPa": null, "shear_modulus_GPa": null, "young_modulus_GPa": null, "poisson_ratio": null, "elastically_stable": false, "elastic_constants_GPa": {"C11": 129, "C12": 32.2, "C13": 36.4, "C22": 109, "C23": 30.5, "C33": 72.2, "C44": -12.8, "C55": 33.5, "C66": 29.0}, "density_g_per_cm3": 5.59}, "ground_state": {"method": "r²SCAN", "program": "dft", "energy_above_hull_meV_per_atom": 30, "magnetic_order": "none"}, "notes_on_the_results": {"notes": ["The crystal is mechanically unstable, and has no moduli: the strain ε₄ lowers its energy."]}, "run_times": {"this_property": ["r²SCAN relaxation in a fixed cell for the elastic constants, 6 runs (9 atoms, 120 k-points): from 17 s to 26 s (both of those: 6 steps) on 16 vCPUs (Intel Xeon), summing to 2.2 min.", "r²SCAN relaxation in a fixed cell for the elastic constants (9 atoms, 120 k-points, 1 step): 18 s on 4 vCPUs (Intel Xeon).", "Together these used 36 vCPU-minutes."]}}